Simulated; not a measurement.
{"formula": "Ni3(O2)4", "space_group": "R-3", "property": "a calculation that gave no result", "of": {"calculation": "magnetocrystalline anisotropy", "settings": {"functional": "r2SCAN", "self-consistent": false}}, "method": {"name": "magnetocrystalline anisotropy, for the crystal as relaxed in r²SCAN+U (U = 2.4 eV on Ni)", "program": "dft"}, "notes": ["The remaining notes are on the crystal's structure and ground state.", "r²SCAN+U can choose the wrong magnetic order, or give one to a crystal that really has none."], "caution": "The crystal's structure or ground state is in some doubt; see the notes after the results.", "structure": {"cell": {"a": 6.67, "c": 8.052}, "sites": [["Ni", "9d", 0.5, 0, 0.5], ["O", "6c", 0, 0, 0.0902], ["O", "18f", 0.0491, 0.4352, 0.0258]], "relaxed_in": "r²SCAN+U (U = 2.4 eV on Ni)", "starting_structure": "a calculated one from the Open Quantum Materials Database"}, "ground_state": {"method": "r²SCAN+U", "program": "dft", "energy_above_hull_meV_per_atom": 92, "magnetic_order": "ferrimagnetic"}, "notes_on_the_results": {"notes": ["The anisotropy is not settled, since the spins' response to spin–orbit coupling comes out unstable. An unstable response may be the method's fault, or the calculated collinear order may be no minimum.", "The remaining notes are on the crystal's structure and ground state.", "In its magnetic order, a distortion strains the crystal by up to 0.2%, which is averaged out in the structure that is given.", "The crystal comes out as a metal with its U, which suits insulators: a U favours moments, and an order of charges or orbitals that would open a gap can be missed."]}, "run_times": {"this_calculation": ["r²SCAN single point with force-theorem magnetic anisotropy, stopped by an error, 3 runs (11 atoms, 384 k-points, spin-polarised): 61 s to 1.9 min each on 16 vCPUs, summing to 4.5 min."]}}